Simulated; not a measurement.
{"formula": "Fe2MoAl", "space_group": "Fm-3m", "property": "surface energy and work function", "of": {"face": "(1 1 1)", "termination": "half a plane of Al, with Fe at 0.86 Å beneath it as cut"}, "method": {"name": "r²SCAN on a slab", "program": "dft", "known_error": "In our r²SCAN tests on four faces of Fe and Ni, work functions were 0.25 to 1.0 eV too low, and Fe's mean surface energy matched measurement; other magnets' are untested."}, "notes": ["The slab was started in the crystal's magnetic order, and no other was tried at the face.", "The surface stress is rough: in our test on one face of a metal, it went from 0.8 to 1.9 N/m with the mesh and the thickness.", "The moments are sizes, for each element's outermost atoms, however deep those lie. Each is within a sphere whose radius is about 0.4 of its atom's shortest bond, so a change in that bond at the face changes the value by that alone.", "The cut leaves half of one plane on each side, and a face that ends in a whole plane can have very different values.", "The slab is bare and stoichiometric. A learned potential (PET-OMat) chose its cut and starting positions, from which r²SCAN relaxed it. A reconstruction may have been missed, and no other thickness was tried.", "The remaining notes are on the crystal's structure and ground state.", "r²SCAN puts the magnetic metals Cr, Fe and Co too low in energy beside many of their compounds, so one that has been made can seem unstable, most of all where that element is among its competing phases.", "r²SCAN can give a metal moments that are too large, or that the real one lacks, and can choose the wrong order."], "caution": "The crystal's structure or ground state is in some doubt; see the notes after the results.", "values": {"surface_energy_J_per_m2": 2.63, "work_function_eV": 4.25, "tensile_surface_stress_averaged_over_directions_N_per_m": 1.5, "outer_atoms_move_out_from_slab_middle_A": {"Al": -0.15}, "moment_within_spheres_of_topmost_atoms_μB": {"Fe": {"least": 2.56, "greatest": 3.11}}, "their_moment_within_spheres_in_the_crystal_μB": {"Fe": 2.23}}, "structure": {"cell": {"a": 5.921}, "sites": [["Fe", "8c", 0.25, 0.25, 0.25], ["Mo", "4a", 0, 0, 0], ["Al", "4b", 0.5, 0.5, 0.5]], "relaxed_in": "r²SCAN", "starting_structure": "a calculated one from the Materials Project", "slab": {"atoms": 48, "thickness_A": 10.3, "surface_cell": {"a": 4.21, "b": 14.43, "gamma": 90.0}}}, "ground_state": {"method": "r²SCAN", "program": "dft", "energy_above_hull_meV_per_atom": 99, "magnetic_order": "antiferromagnetic"}, "notes_on_the_results": {"notes": ["The cut breaks 26.4 Fe–Al (2.56 Å), 19.8 Fe–Fe (2.93 to 2.97 Å), 19.8 Mo–Al (2.93 to 2.97 Å) and 13.2 Fe–Mo (2.56 Å) bonds per nm², for the two new faces together.", "Another cut of this face gives 2.65 J/m², as the mean of its two sides.", "Another cut of this face gives 2.7 J/m², as the mean of its two sides.", "The remaining notes are on the crystal's structure and ground state.", "In its magnetic order, a distortion strains the crystal by up to 1.0%, which is averaged out in the structure that is given."]}, "run_times": {"this_property": ["The learned potential PET-OMat, first guess at the structure, which DFT may not use (8 atoms): 8 s on 4 vCPUs (Intel Xeon).", "The learned potential PET-OMat, screening and relaxations of candidate slabs, 3 runs (at most 96 atoms): from 34 s (1 face) to 1.8 min (7 faces) on 16 vCPUs (AMD EPYC), summing to 3.0 min.", "r²SCAN relaxation in a fixed cell (24 atoms, 63 k-points, spin-polarised, cell with vacuum, 5 steps): 4 s on one H100 GPU.", "r²SCAN relaxation in a fixed cell, 5 runs (spin-polarised, cell with vacuum): from 23 s (16 atoms, 81 k-points, 5 steps) to 2.1 min (48 atoms, 27 k-points, 6 steps) on 16 vCPUs (AMD EPYC), summing to 5.8 min.", "r²SCAN single point, 4 runs (spin-polarised): from 48 s (8 atoms, 2,080 k-points) to 3.8 min (24 atoms, 104 k-points, cell with vacuum) on 4 vCPUs, summing to 9.5 min.", "r²SCAN single point, 7 runs (spin-polarised): from 14 s (8 atoms, 2,028 k-points) to 2.2 min (48 atoms, 52 k-points, cell with vacuum) on 16 vCPUs (AMD EPYC), summing to 7.3 min.", "Together these used 4.9 vCPU-hours and 4 s of an H100.", "These runs were for 6 cuts of its faces together."]}}